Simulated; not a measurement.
{"formula": "AgAlTeS", "space_group": "I2_12_12_1", "property": "orbital make-up of the electronic states", "method": {"name": "r²SCAN+rVV10, with Löwdin's projections of the states", "program": "our DFT code", "known_error": "In our tests on 61 crystals, our DFT code and VASP agreed within 0.05 eV on a centre and 1 point on a share nine times in ten, but another choice of orbitals often changes a share by 10 to 60% of itself, and typically moves a centre by 0.1 eV, or by 0.3 for an early metal's d and 0.7 for a metal's p."}, "notes": ["Our DFT code projects the states on free atoms' orbitals, made orthogonal by Löwdin's method, and our own script averages over energy, so counts and shares are approximate.", "A shell's centre is the mean energy of the middle 80% of its filled states, over all its element's atoms, and its marks are the means around their 10% and 90% points. Its count includes its share of the bonds, so a formally empty shell has one too.", "Energies are from the valence-band top, and states are counted down to −12 eV, or −17 for Al 3p, Te 5s, Te 5p and S 3p. A shell may have gaps between its marks, so its centre is a mean and needn't be a level. Weight in a distant band can pull a mark far out, and the centre too.", "The shares of the highest filled and the lowest empty state are means over any states that are degenerate with them. Those within 0.3 eV can differ, since a flatter band nearby can outweigh that state.", "These states are calculated without spin–orbit coupling, which would split Te 5p.", "The remaining notes are on the crystal's structure and ground state.", "r²SCAN+rVV10 puts Cu's and Ag's filled d levels too high, so such a compound's gap is typically 0.6 to 1.1 eV too narrow, and can close."], "caution": "Some of these results are doubtful; see the notes after them.", "values": {"filled_shells": {"Ag 4d": {"electrons_per_atom": 9.9, "centre_eV": -3.46, "lower_mark_eV": -4.4, "upper_mark_eV": -1.8}, "Al 3p": {"electrons_per_atom": 1.7, "centre_eV": null, "lower_mark_eV": null, "upper_mark_eV": -1.8}, "Te 5s": {"electrons_per_atom": 1.7, "centre_eV": -11.15, "lower_mark_eV": -11.4, "upper_mark_eV": -7.3}, "Te 5p": {"electrons_per_atom": 4.6, "centre_eV": -2.45, "lower_mark_eV": -4.9, "upper_mark_eV": -0.5}, "S 3p": {"electrons_per_atom": 4.8, "centre_eV": -3.56, "lower_mark_eV": -5.9, "upper_mark_eV": -1.0}}, "shares_within_0.3_eV_of_the_valence_band_top_percent": {"Te 5p": 65, "Ag 4d": 19, "S 3p": 10, "Al 3p": 2, "Te 5s": 1, "the rest": 4}, "shares_within_0.3_eV_of_the_conduction_band_bottom_percent": {"Al 3p": 19, "Te 5s": 4, "S 3p": 3, "Te 5p": 2, "Ag 4d": 2, "the rest": 70}, "shares_of_the_highest_filled_state_percent": {"Te 5p": 76, "Ag 4d": 19, "S 3p": 3, "Al 3p": 1, "the rest": 2}, "shares_of_the_lowest_empty_state_percent": {"Al 3p": 17, "Te 5s": 5, "Ag 4d": 2, "the rest": 76}}, "structure": {"cell": {"a": 5.844, "b": 6.264, "c": 11.018}, "sites": [["Ag", "4c", 0, 0.25, 0.0933], ["Al", "4c", 0, 0.25, 0.6125], ["Te", "4a", 0.2596, 0, 0.25], ["S", "4b", 0.25, 0.5547, 0]], "relaxed_in": "r²SCAN+rVV10", "starting_structure": "a calculated one from the Open Quantum Materials Database"}, "ground_state": {"method": "r²SCAN+rVV10", "program": "our DFT code", "energy_above_hull_meV_per_atom": 66, "magnetic_order": "none"}, "notes_on_the_results": {"notes": ["Part of Al 3p lies far down, among the s bands, which pull its lower mark down to −13.1 eV, and can pull its centre too, which comes out at −5.88 eV, so neither is given as a value.", "The rest of the states lies in shells that aren't named, such as most elements' outer s, or in no orbital, as between the atoms. At the conduction-band bottom it is so large that the named shells are a poor description. Most metals' empty p shells aren't projected on, so their neighbours' counts and shares take in part of that weight."]}, "run_times": {"this_property": ["Our DFT code, r²SCAN+rVV10 single point with density of states (8 atoms, 5×5×5 k-mesh, 11×11×11 k-mesh for the density of states): 24 s on 16 vCPUs (AMD EPYC)."]}}